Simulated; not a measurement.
{"formula": "Y3Cu4Ge4", "space_group": "Immm", "property": "electric field gradients and quadrupole couplings", "method": {"name": "r²SCAN", "program": "dft", "known_error": "In our tests on 74 crystals, 83 quadrupole couplings of various elements lay typically 10% from the measured ones, and within 25% four times in five, though small ones can be far off."}, "notes": ["The gradients are for atoms at rest. Vzz is the tensor's principal value of largest size. A coupling is the size of eQVzz/h, for the isotope's tabulated quadrupole moment Q (Stone, IAEA, INDC(NDS)-0833, 2021). A site's number counts its element's sites in the structure's order."], "caution": "Some of these results are doubtful; see the notes after them.", "structure": {"cell": {"a": 4.185, "b": 6.62, "c": 13.892}, "sites": [["Y", "2a", 0, 0, 0], ["Y", "4j", 0.5, 0, 0.3689], ["Cu", "8l", 0, 0.312, 0.3317], ["Ge", "4h", 0, 0.1903, 0.5], ["Ge", "4i", 0, 0, 0.2167]], "relaxed_in": "r²SCAN", "starting_structure": "a calculated one from the Materials Project"}, "values": {"sites": {"Y1": {"Vzz_1e21_V_per_m2": 2.9, "asymmetry": 0.97}, "Y2": {"Vzz_1e21_V_per_m2": 3.16, "asymmetry": 0.12}, "Cu": {"Vzz_1e21_V_per_m2": -1.75, "asymmetry": 0.67, "Vzz_axis": "at 51° to its shortest bond (to Ge)", "isotope": "63Cu", "quadrupole_coupling_size_MHz": 9.33, "highest_NQR_line_MHz": 5.01}, "Ge1": {"Vzz_1e21_V_per_m2": 7.65, "asymmetry": 0.54, "isotope": "73Ge", "quadrupole_coupling_size_MHz": 36.2, "highest_NQR_line_MHz": 5.9}, "Ge2": {"Vzz_1e21_V_per_m2": 7.42, "asymmetry": 0.67, "isotope": "73Ge", "quadrupole_coupling_size_MHz": 35.2, "highest_NQR_line_MHz": 5.64}}}, "ground_state": {"method": "r²SCAN", "program": "dft", "energy_above_hull_meV_per_atom": 0, "magnetic_order": "none"}, "notes_on_the_results": {"notes": ["By Löwdin's projections, Cu's d orbitals hold 9.71 electrons, and dxy + dx²−y² − (dxz + dyz)/2 − dz² is +0.01, with z along the axis of Vzz. These counts move charge from anions to cations, so they compare only between sites with like neighbours, and to about 0.03 electron. A positive imbalance makes Vzz more positive, but uneven p orbitals, which aren't counted, often outweigh it.", "At Y1, Y2, Ge1 and Ge2, a coarser mesh of k-points may change the gradient by up to a quarter, or by 0.04 × 10²¹ V/m² where it is small.", "Where the asymmetry is near 1, Vzz's sign and axis say little."]}, "run_times": {"this_property": ["r²SCAN single point with electric field gradients (11 atoms, 1,024 k-points): 21 s on 16 vCPUs (AMD EPYC).", "r²SCAN single point with electric field gradients (11 atoms, 480 k-points): 20 s on 4 vCPUs (AMD EPYC).", "r²SCAN single point (11 atoms, 480 k-points): 53 s on 4 vCPUs (AMD EPYC).", "Together these used 10 vCPU-minutes."]}}